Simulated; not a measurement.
{"material": "amorphous Hf₆₃Zr₃₇ oxide", "nominal_atomic_percent": {"Hf": 21.0, "O": 66.67, "Zr": 12.33}, "how_its_cells_were_made": "The learned potential PET-MAD-S 1.6 cooled 6 melts of about 100 atoms (starting temperature 4200 to 4400 K) at 93 to 98 K/ps, with its pressure corrected to DFT's, to 45% of their starting temperature, and then to 300 K in a few ps. VASP, in r²SCAN+rVV10 without spin, then relaxed each glass's atoms and volume at 0 K. Springs kept the hot anions from pairing. So fast a quench leaves more disorder than a real glass has, and the composition may really crystallise or unmix.", "cell": "Number 4 of 6. One cell's values scatter about the glass's.", "atoms_in_the_cell": {"Hf": 21, "O": 66, "Zr": 12}, "structure": {"method": "A learned potential's quench, last relaxed in r²SCAN+rVV10 by our DFT code.", "cubic_cell_side_angstrom": 10.659, "positions_angstrom": {"Hf": [[9.51, 0.51, 1.55], [9.46, 4.81, 5.7], [7.53, 6.97, 9.96], [4.45, 4.56, 5.67], [6.91, 0.19, 6.45], [6.78, 3.62, 8.2], [4.06, 6.49, 8.3], [8.68, 9.74, 9.01], [4.72, 7.66, 4.01], [3.95, 1.84, 10.28], [4.64, 9.81, 8.39], [7.77, 5.77, 2.72], [8.33, 8.57, 3.96], [2.78, 2.78, 3.05], [9.98, 1.76, 7.87], [10.26, 3.51, 2.84], [4.35, 7.91, 0.74], [0.11, 6.84, 8.33], [6.47, 10.28, 1.03], [2.27, 4.75, 0.17], [7.16, 6.98, 6.59]], "O": [[4.22, 5.91, 10.51], [1.02, 8.03, 2.98], [6.66, 7.28, 3.45], [10.43, 0.16, 9.14], [7.01, 8.8, 5.6], [6.19, 8.46, 0.07], [9.1, 7.34, 2.48], [4.89, 0.0, 10.42], [8.07, 9.95, 2.4], [2.99, 5.61, 6.84], [1.03, 2.53, 4.01], [0.61, 8.19, 9.68], [4.78, 10.57, 6.31], [0.08, 5.04, 7.25], [1.45, 4.0, 1.96], [7.4, 4.84, 9.86], [2.83, 7.09, 4.78], [5.19, 9.23, 2.42], [6.66, 0.74, 4.54], [3.83, 3.45, 1.18], [3.28, 4.53, 3.96], [5.97, 3.54, 4.89], [7.87, 5.01, 6.97], [2.14, 1.07, 10.51], [1.43, 6.36, 1.14], [4.11, 1.19, 8.37], [9.68, 2.6, 5.97], [6.62, 3.99, 2.21], [3.91, 6.79, 2.43], [9.63, 6.17, 10.03], [5.8, 2.9, 9.94], [8.68, 6.69, 5.16], [3.29, 3.19, 6.61], [0.75, 7.88, 6.79], [8.76, 8.46, 10.6], [9.53, 9.85, 4.78], [1.99, 5.98, 9.04], [2.7, 9.09, 0.88], [0.23, 9.74, 0.97], [2.48, 10.03, 7.89], [5.22, 4.74, 7.7], [9.33, 4.91, 1.64], [1.24, 2.1, 7.52], [5.47, 6.38, 5.52], [5.93, 1.27, 2.21], [8.88, 0.21, 7.17], [9.86, 2.45, 1.02], [6.17, 7.02, 8.42], [8.77, 2.91, 8.87], [0.66, 3.95, 9.79], [4.05, 8.16, 7.04], [8.08, 0.32, 10.62], [1.56, 0.03, 5.54], [8.7, 7.76, 8.07], [3.15, 3.58, 9.36], [6.7, 9.88, 8.28], [3.77, 8.27, 9.47], [6.73, 2.0, 7.14], [0.41, 0.39, 2.93], [0.25, 5.15, 4.15], [9.05, 1.77, 3.31], [3.74, 1.78, 4.64], [8.5, 4.16, 3.96], [3.22, 0.85, 2.4], [3.42, 9.38, 4.17], [6.7, 6.23, 1.06]], "Zr": [[1.62, 9.98, 9.8], [4.76, 0.3, 3.75], [9.44, 4.11, 10.4], [1.85, 6.12, 3.3], [1.92, 4.11, 7.83], [2.33, 8.72, 6.08], [3.04, 1.23, 6.6], [10.49, 0.91, 4.83], [10.51, 7.68, 0.98], [5.65, 4.47, 0.54], [7.06, 2.55, 3.62], [1.91, 9.81, 2.57]]}}, "density": {"method": "The volume that VASP's r²SCAN+rVV10 gave after the learned potential's quench.", "known_error": "It was 4% from the measured density (root mean square) in 45 oxide glasses and dense films.", "g_per_cm3": 8.09}, "thermal_conductivity": {"method": "Calculated by the harmonic theory of Allen and Feldman, in r²SCAN+rVV10 without spin, by our plane-wave PAW DFT code. That relaxed the cell's atoms again at its volume, to 0.003 eV/Å, and found its force constants by perturbation theory, at 500 eV and Γ. They were interpolated to 4×4×4 wavevectors, with the long-ranged forces of the Born charges. A mode's diffusivity sums its couplings to the others by the heat flux, and we gave that sum's delta function a Gaussian's standard deviation of 1.2 meV, which is four spacings of the lower half of the modes. The modes have Bose–Einstein statistics, and the structure is frozen at every temperature. Anharmonicity, the long free paths of sound waves, any electrons' heat and a film's interfaces are left out.", "known_error": "It usually reads low, and it failed its check on films. For about 55 bulk oxide glasses at room temperature, it gave a median 0.8 of the measured value, and 0.65 to 1.1 for eight in ten. About a quarter of those were measured as diffusivities, which we multiplied by our own heat capacities. For 19 oxide and nitride films the median was 0.8 too, but that range was 0.5 to 1.6, and it predicted the changes between one laboratory's films no better than assuming none. In–Zn and In–Ga–Zn oxides read 0.45 to 0.75, and no oxide of Hf or Zr could be checked. Other temperatures are nearly unchecked, and the cold values can be much lower still, as Si₃N₄'s was at 100 K.", "at_300_k_w_per_m_k": 0.914, "along_x_y_and_z_at_300_k_w_per_m_k": [0.859, 0.96, 0.922], "by_temperature_w_per_m_k": {"100 K": 0.444, "150 K": 0.621, "200 K": 0.753, "250 K": 0.847, "300 K": 0.914, "400 K": 0.997, "500 K": 1.04, "600 K": 1.07}}, "dielectric_response": {"method": "Perturbation theory in r²SCAN+rVV10 by our DFT code, on a shifted 2×2×2 mesh, with the ions' part from the harmonic modes at Γ. One soft mode can dominate that part in a cell.", "known_error": "These weren't themselves checked against measurements. In 356 oxide cells both constants were a median 2% above those of a method in VASP, whose static constant erred by about 25% against measured oxides. That one was 1.6 to 1.8 times too high for five of nine films with much La or Zr, and only 0.4 to 0.6 of the four highest measured constants, those of Nb₂O₅, SrTa₂O₆, LaLuO₃ and a bismuth borate.", "electronic_dielectric_constant": 4.59, "static_dielectric_constant": 22.2, "mean_born_charges_e": {"Hf": 5.17, "O": -2.58, "Zr": 5.16}}, "run_times": ["r²SCAN+rVV10 relaxation, perturbation theory with a field and Allen–Feldman sums in our DFT code (99 atoms): 743 s on 16 vCPUs (AMD EPYC)."]}